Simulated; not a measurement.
{"formula": "CoNb2O6", "space_group": "C2/m", "property": "orbital make-up of the electronic states", "method": {"name": "r²SCAN+U (U = 2.3 eV on Co), with Löwdin's projections of the states", "program": "our DFT code", "known_error": "In our tests on eleven compounds of Cr to Ni, VASP's U, which acts on other orbitals than our DFT code's, gave the d states 1 to 9 points more of the valence edge, in one made the lowest empty state another band's, and moved the d states' centre up by up to 0.4 eV and the anion's p down by up to 0.6 in the five where those were compared, while another choice of orbitals often changes a share by 10 to 60% of itself."}, "notes": ["Our DFT code projects the states on free atoms' orbitals, made orthogonal by Löwdin's method, and our own script averages over energy, so counts and shares are approximate.", "A shell's centre is the mean energy of the middle 80% of its filled states, over all its element's atoms, and its marks are the means around their 10% and 90% points. Its count includes its share of the bonds, so a formally empty shell has one too.", "What a shell has below the lowest energy that is counted, as in the 2s bands of N, O and F, is left out, so its count can be short.", "Energies are from the valence-band top, and states are counted down to −12 eV. A shell may have gaps between its marks, so its centre is a mean and needn't be a level. Weight in a distant band can pull a mark far out, and the centre too.", "The U lowers the filled states of the shell that it acts on and raises the empty ones, so these figures depend on its size.", "The shares of the highest filled and the lowest empty state are means over any states that are degenerate with them. Those within 0.3 eV can differ, since a flatter band nearby can outweigh that state.", "The rest of the states lies in shells that aren't named, such as most elements' outer s, or in no orbital, as between the atoms. Most metals' empty p shells aren't projected on, so their neighbours' counts and shares take in part of that weight.", "The remaining notes are on the crystal's structure and ground state.", "In our tests on oxides, the gap in r²SCAN with a U missed measured ones by 0.5 eV on average, and was about as often too wide as too narrow.", "r²SCAN+U can choose the wrong magnetic order, or give one to a crystal that really has none."], "caution": "The crystal's structure or ground state is in some doubt; see the notes after the results.", "structure": {"cell": {"a": 9.842, "b": 3.75, "c": 6.615, "beta": 115.06}, "sites": [["Co", "2a", 0, 0, 0], ["Nb", "4i", 0.1838, 0, 0.6492], ["O", "4i", 0.0166, 0, 0.71], ["O", "4i", 0.3034, 0, 0.4316], ["O", "4i", 0.3492, 0, 0.9092]], "relaxed_in": "r²SCAN+U (U = 2.3 eV on Co)", "starting_structure": "a calculated one from the Alexandria database"}, "values": {"filled_shells": {"Co 3d": {"electrons_per_atom": 7.1, "centre_eV": -2.49, "lower_mark_eV": -4.8, "upper_mark_eV": -0.3}, "Nb 4d": {"electrons_per_atom": 2.5, "centre_eV": -3.97, "lower_mark_eV": -5.6, "upper_mark_eV": -1.7}, "O 2p": {"electrons_per_atom": 4.9, "centre_eV": -2.75, "lower_mark_eV": -5.2, "upper_mark_eV": -1.0}}, "shares_within_0.3_eV_of_the_valence_band_top_percent": {"Co 3d": 52, "O 2p": 42, "Nb 4d": 4, "the rest": 2}, "shares_within_0.3_eV_of_the_conduction_band_bottom_percent": {"Nb 4d": 61, "Co 3d": 25, "O 2p": 9, "the rest": 5}, "shares_of_the_highest_filled_state_percent": {"Co 3d": 62, "O 2p": 34, "Nb 4d": 2, "the rest": 1}, "shares_of_the_lowest_empty_state_percent": {"Nb 4d": 68, "Co 3d": 23, "O 2p": 8, "the rest": 1}}, "ground_state": {"method": "r²SCAN+U", "program": "our DFT code", "energy_above_hull_meV_per_atom": 63, "magnetic_order": "antiferromagnetic"}, "notes_on_the_results": {"notes": ["The remaining notes are on the crystal's structure and ground state.", "The crystal lies 63 meV per atom above another structure of this formula, a measured one (COD 8103680) in space group Pbcn.", "The electrons with a U may settle in several states, and this is the lowest that a search found in this cell."]}, "run_times": {"this_property": ["Our DFT code, r²SCAN+U single point with density of states (18 atoms, 7×7×7 k-mesh, 16×16×16 k-mesh for the density of states, spin-polarised): 4.2 min on 16 vCPUs (Intel Xeon)."]}}